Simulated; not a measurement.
{"material": "A free film of monoclinic (P2₁/c) Hf0.5Zr0.5O2 with (111) faces, 5 layers of cations thick, in a 1×2 cell, at its crystal's own lattice, bare", "series": ["A free film of monoclinic (P2₁/c) Hf0.5Zr0.5O2 with (111) faces, 5 layers of cations thick, at its crystal's own lattice, bare. What changes is the cell, in which a larger one allows more reconstructions.", "A free film of a compound in the phase monoclinic (P2₁/c) with (111) faces, 5 layers of cations thick, in a 1×2 cell, at its crystal's own lattice, bare. What changes is the compound."], "method": "Plane-wave PAW DFT in VASP 6.6.1, with static nuclei and a 600 eV cutoff, on a neutral periodic film of Zr20Hf20O80 with 14 Å of vacuum and a dipole correction. It was cut from the crystal's r²SCAN+rVV10 structure (indexed on a cell of 5.107, 5.209 and 5.268 Å at 90.0°, 99.2° and 90.0°), with a face of 7.295 × 14.817 Å at 115.0°. Hf and Zr fill alternate planes, which cross the film. Energies are on a 1×1 k-mesh that is shifted off Γ. Levels are on a 2×1 one with Γ, which can miss a band's edge, and so are HSE06's energies, as differences from r²SCAN+rVV10's. One-shot HSE06 is HSE06's energy and levels on r²SCAN+rVV10's orbitals, without self-consistency. There is no vibrational energy, substrate or electrode. The learned potential PET-MAD, with an electrostatic term of ours, relaxed 874 arrangements of a face on 1 cut between the layers of cations, with the inside held, and then 18 whole films. With its steps, r²SCAN+rVV10 relaxed 2 structures, and this is the lowest that keeps the phase. The others ended +0.00 eV from it. No larger cell was searched, and no other phase unless the film fell into it. Every atom was free, with no symmetry. The other functionals' values are single points on that structure and on its crystal's. By our own marks, a film keeps its phase if at most a twentieth of its middle layers' bonds break, as few are new, and as vectors they lie within 0.42 Å of the crystal's on average. A bond that moves by over 1.2 Å counts as broken.", "known_errors": ["r²SCAN+rVV10's bare surface energies, as means over Wulff shapes, against 17 measured on oxides, nearly all by calorimetry on powders: 28% off on average (our mark is 25%), and 7 are too large in size; the changes between them are 79% off (mark 50%), and 37 of 49 go the right way. This missed our marks. The measurements disagree too: monoclinic ZrO2 has 3.45 J/m² by its heat of solution (Radha et al., 2009), and 1.93 by that of adsorbing water (Drazin and Castro, 2015).", "r²SCAN+rVV10's shifts of the outer atoms, against 18 from diffraction on TiO2, Al2O3, MgO and ZnO: 64% off on average (our mark is 40%), and 12 are too large in size; 16 of 18 have the right sign. This missed our marks.", "The crystals' ionisation energies in HSE06, one-shot or self-consistent, against 9 from photoemission on oxides and GaN: 7% off on average (our mark is 10%), and 3 are too large in size; the changes between them are 71% off (mark 50%), and 24 of 27 go the right way. This missed our marks.", "A search with twice the effort, from another seed, found a lower form, by over 0.02 J/m², in 0 of 40 bare films that keep their phase. The largest gain was 0.00 J/m², or 0% of their mean surface energy.", "The records give the forms so found, but a film with no such start may have missed as much.", "In PBEsol, Quantum ESPRESSO's energies for each area differ from VASP's by 1.1% on average, in 82 of our bare films.", "On average over the 306 of our bare Hf0.5Zr0.5O2 films that had both, one-shot HSE06 differs from self-consistent HSE06 by 0.2% in the energy for each area, +0.05 eV (+0.6%) in the ionisation energy and +0.13 eV (+2.4%) in the gap."], "thickness_at_the_crystal's_density_nm": 1.41, "r²SCAN+rVV10_phase": "Of the 112 bonds that its middle has as cut, it has broken 0, and it has made 0 new. As vectors they lie 0.05 Å from the crystal's. The coordination there is 6.7. So it keeps its phase.", "energies": {"about": "The film's energy over that of its crystal, for the area of its two faces, so it's their mean.", "surface_energy_J_per_m2": {"r²SCAN+rVV10": 1.643, "r²SCAN": 1.41, "PBEsol": 1.339, "LDA": 1.579, "one-shot HSE06": 1.293, "spread_as_percent_of_the_main_value": 21}, "the_compound's_usual_phase": "monoclinic (P2₁/c)", "the_film's_energy_over_that_phase's_crystal_meV_per_cation": {"r²SCAN+rVV10": 502.4, "r²SCAN": 431.1, "PBEsol": 409.5, "LDA": 482.7, "one-shot HSE06": 395.5}}, "r²SCAN+rVV10_stress": {"about": "The film's stress beyond its crystal's, as the mean of its two faces. It's positive where a face would shrink, and x is along the cell's first axis.", "surface_stress_N_per_m": {"xx": 4.62, "yy": 1.92, "xy": -1.4}}, "levels_eV": {"the_top's_vacuum_over_the_bottom's": {"r²SCAN+rVV10": -0.01, "r²SCAN": -0.01, "PBEsol": -0.01, "LDA": -0.01}, "about_the_edges": "Against the vacuum beside each face. The film's own edges are its last filled and first empty levels, wherever in the film they lie. The crystal's edges are those of the bulk, placed by the mean potential at the middle layers' cations, so they leave out surface states and confinement.", "the_film's_own_edges": {"r²SCAN+rVV10": {"top": {"ionisation_energy": 7.12, "electron_affinity": 2.86}, "bottom": {"ionisation_energy": 7.13, "electron_affinity": 2.87}, "gap": 4.26}, "one-shot HSE06": {"top": {"ionisation_energy": 7.87, "electron_affinity": 2.4}, "bottom": {"ionisation_energy": 7.88, "electron_affinity": 2.41}, "gap": 5.46}}, "the_crystal's_edges": {"r²SCAN+rVV10": {"top": {"ionisation_energy": 7.27, "electron_affinity": 3.0}, "bottom": {"ionisation_energy": 7.28, "electron_affinity": 3.01}, "gap": 4.27}, "one-shot HSE06": {"top": {"ionisation_energy": 8.0, "electron_affinity": 2.56}, "bottom": {"ionisation_energy": 8.01, "electron_affinity": 2.57}, "gap": 5.45}}}, "r²SCAN+rVV10_structure": {"about": "Coordinations are Hoppe's effective ones, with their weighted bond lengths. An anion's charge is Bader's, with its hydrogens'. A face's anions are those down to 1.2 Å under its outer layer of cations.", "space_group_within_0.05_A": "P1", "its_cut_leaves_two_like_faces": true, "the_crystal": {"coordination": 6.7, "bond_A": 2.134, "bader_charge_e": 2.66, "anions": ["8 O on 3 cations at 2.09 Å, -1.31 e", "8 O on 4 cations at 2.20 Å, -1.36 e"]}, "layers_of_cations_from_the_top": {"coordination": [5.6, 6.7, 6.7, 6.7, 5.5], "bond_A": [2.109, 2.13, 2.131, 2.131, 2.106], "bader_charge_e": [2.63, 2.67, 2.66, 2.66, 2.62]}, "spacings_between_them_A": [2.818, 2.83, 2.831, 2.818], "their_changes_from_the_crystal's_percent": [-0.2, 0.2, 0.2, -0.2], "each_face's_anions_and_any_foreign_ones_inside": {"top": ["4 O on 2 cations at 2.00 Å, -1.26 e", "8 O on 3 cations at 2.15 Å, -1.33 e", "4 O on 4 cations at 2.21 Å, -1.35 e"], "bottom": ["4 O on 2 cations at 2.00 Å, -1.26 e", "8 O on 3 cations at 2.15 Å, -1.33 e", "4 O on 4 cations at 2.21 Å, -1.34 e"]}, "cell_A": [[7.295, 0.0, 0.0], [-6.26, 13.43, 0.0], [0.0, 0.0, 27.5]], "fractional_positions": {"O": "0.3373 0.6234 0.7455; 0.3373 0.1234 0.7455; 0.9764 0.1728 0.7367; 0.9764 0.6728 0.7367; 0.5289 0.9845 0.7329; 0.5289 0.4845 0.7329; 0.9557 0.9245 0.7271; 0.9557 0.4245 0.7271; 0.1811 0.8374 0.6877; 0.1811 0.3374 0.6877; 0.5829 0.7711 0.6851; 0.5829 0.2711 0.6851; 0.1175 0.0814 0.6691; 0.1175 0.5814 0.6691; 0.7589 0.6326 0.6636; 0.7589 0.1326 0.6636; 0.7105 0.9552 0.6443; 0.7105 0.4552 0.6443; 0.3483 0.0036 0.6376; 0.3483 0.5036 0.6376; 0.8973 0.8223 0.6289; 0.8973 0.3223 0.6289; 0.3018 0.7496 0.6226; 0.3018 0.2496 0.6226; 0.5360 0.6675 0.5840; 0.5360 0.1675 0.5840; 0.9383 0.5893 0.5762; 0.9383 0.0893 0.5762; 0.4837 0.4111 0.5704; 0.4837 0.9111 0.5704; 0.1406 0.9621 0.5607; 0.1406 0.4621 0.5607; 0.0602 0.7805 0.5438; 0.0602 0.2805 0.5438; 0.7129 0.8338 0.5356; 0.7129 0.3338 0.5356; 0.2609 0.6576 0.5242; 0.2609 0.1576 0.5242; 0.6611 0.5810 0.5189; 0.6611 0.0810 0.5189; 0.9016 0.4970 0.4816; 0.9016 0.9970 0.4816; 0.3016 0.4177 0.4753; 0.3016 0.9177 0.4753; 0.8486 0.2415 0.4660; 0.8486 0.7415 0.4660; 0.5069 0.2949 0.4571; 0.5069 0.7949 0.4571; 0.4265 0.6132 0.4404; 0.4265 0.1132 0.4404; 0.0767 0.6638 0.4311; 0.0767 0.1638 0.4311; 0.6239 0.4857 0.4232; 0.6239 0.9857 0.4232; 0.0264 0.4102 0.4166; 0.0264 0.9102 0.4166; 0.2602 0.3282 0.3784; 0.2602 0.8282 0.3784; 0.6649 0.7526 0.3711; 0.6649 0.2526 0.3711; 0.2129 0.0713 0.3638; 0.2129 0.5713 0.3638; 0.8583 0.6206 0.3558; 0.8583 0.1206 0.3558; 0.8061 0.4422 0.3373; 0.8061 0.9422 0.3373; 0.4440 0.4938 0.3324; 0.4440 0.9938 0.3324; 0.9820 0.8061 0.3141; 0.9820 0.3061 0.3141; 0.3799 0.2406 0.3135; 0.3799 0.7406 0.3135; 0.6080 0.6550 0.2737; 0.6080 0.1550 0.2737; 0.0327 0.5903 0.2663; 0.0327 0.0903 0.2663; 0.5847 0.9007 0.2646; 0.5847 0.4007 0.2646; 0.2348 0.4530 0.2545; 0.2348 0.9529 0.2545", "Hf": "0.2705 0.9959 0.7109; 0.2705 0.4959 0.7109; 0.8072 0.0268 0.7087; 0.8072 0.5268 0.7087; 0.6199 0.8218 0.6108; 0.6199 0.3218 0.6108; 0.1883 0.8573 0.6065; 0.1883 0.3573 0.6065; 0.9833 0.6524 0.5054; 0.9833 0.1524 0.5054; 0.5492 0.6894 0.5033; 0.5492 0.1894 0.5033; 0.3486 0.4830 0.4049; 0.3486 0.9830 0.4049; 0.9096 0.5167 0.4005; 0.9096 0.0167 0.4005; 0.6979 0.8052 0.3013; 0.6979 0.3052 0.3013; 0.2932 0.3612 0.2990; 0.2932 0.8612 0.2990", "Zr": "0.2716 0.7145 0.7034; 0.2716 0.2145 0.7034; 0.8636 0.7706 0.7002; 0.8637 0.2706 0.7002; 0.6531 0.5596 0.6001; 0.6531 0.0596 0.6001; 0.2129 0.0932 0.5959; 0.2129 0.5932 0.5959; 0.0138 0.3871 0.4976; 0.0138 0.8871 0.4976; 0.5789 0.4237 0.4953; 0.5789 0.9237 0.4953; 0.3733 0.2181 0.3944; 0.3733 0.7181 0.3944; 0.9414 0.7536 0.3900; 0.9414 0.2536 0.3900; 0.7565 0.5487 0.2909; 0.7566 0.0487 0.2908; 0.2923 0.5784 0.2887; 0.2923 0.0784 0.2887"}}, "run_times": ["a crystal's r²SCAN+rVV10 relaxation in VASP, with steps from PET-MAD (12 atoms): 255 s on 16 vCPUs (AMD EPYC).", "a search of the faces with the learned potential PET-MAD, 4 runs (60 to 120 atoms): 207 to 1,471 s each on 16 vCPUs (AMD EPYC, Intel Xeon).", "a film's r²SCAN+rVV10 relaxation in VASP, with steps from PET-MAD (60 atoms): 554 s on 16 vCPUs (Intel Xeon).", "a film's r²SCAN+rVV10 relaxation in VASP, with steps from PET-MAD, 3 runs (120 atoms): 908 to 2,337 s each on 32 vCPUs (AMD EPYC).", "relaxations with the learned potential PET-MAD, 2 runs (60 atoms): 35 to 81 s each on 8 vCPUs (AMD EPYC).", "a film's single points in VASP, in r²SCAN+rVV10, r²SCAN, PBEsol and the LDA, with Bader's charges by critic2 (120 atoms): 3,054 s on 32 vCPUs (AMD EPYC).", "a film's one-shot HSE06 single point in VASP, after one in r²SCAN+rVV10 (120 atoms): 3,413 s on 32 vCPUs (AMD EPYC).", "a crystal's single points in VASP, in r²SCAN+rVV10, r²SCAN, PBEsol and the LDA, with Bader's charges by critic2 (24 atoms): 428 s on 8 vCPUs (AMD EPYC).", "a crystal's one-shot HSE06 single point in VASP, after one in r²SCAN+rVV10 (24 atoms): 393 s on 16 vCPUs (AMD EPYC).", "a crystal's single points in VASP, in r²SCAN+rVV10, r²SCAN, PBEsol and the LDA, with Bader's charges by critic2 (12 atoms): 322 s on 16 vCPUs (AMD EPYC).", "a crystal's one-shot HSE06 single point in VASP, after one in r²SCAN+rVV10 (12 atoms): 210 s on 8 vCPUs (AMD EPYC)."]}